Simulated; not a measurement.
{"formula": "VCo6Ga5", "space_group": "Cmmm", "property": "altermagnetism and spin splitting", "method": {"name": "r²SCAN", "program": "dft", "known_error": "Its classing of a given order agreed with a second analysis for all 137 antiferromagnets in our tests, so it is as sure as the calculated order and structure."}, "notes": ["The remaining notes are on the crystal's structure and ground state.", "r²SCAN puts the magnetic metals Cr, Fe and Co too low in energy beside many of their compounds, so one that has been made can seem unstable, most of all where that element is among its competing phases.", "r²SCAN can give a metal moments that are too large, or that the real one lacks, and can choose the wrong order."], "caution": "The crystal's structure or ground state is in some doubt; see the notes after the results.", "structure": {"cell": {"a": 4.029, "b": 12.066, "c": 5.79}, "sites": [["V", "2a", 0, 0, 0], ["Co", "4l", 0, 0.5, 0.2462], ["Co", "8n", 0, 0.1652, 0.2477], ["Ga", "2d", 0, 0, 0.5], ["Ga", "4i", 0, 0.3351, 0], ["Ga", "4j", 0, 0.3332, 0.5]], "relaxed_in": "r²SCAN", "starting_structure": "a calculated one from the Alexandria database"}, "values": {"is_altermagnet": false, "largest_spin_moment_within_a_sphere_μB": 1.04}, "ground_state": {"method": "r²SCAN", "program": "dft", "energy_above_hull_meV_per_atom": 10, "magnetic_order": "antiferromagnetic"}, "notes_on_the_results": {"notes": ["In the calculated order, spins are opposed in half of the Co1–Co2 pairs at 2.83 Å and in none of the Co1–Co1 pairs at 2.85 Å. An element's sites are numbered as they come in the structure. The real crystal's pattern can be another.", "It isn't an altermagnet, since a translation takes one spin's atoms to the other's, which makes the two spins' bands the same at every k-point. None of the orders that were searched is one.", "The remaining notes are on the crystal's structure and ground state.", "In its magnetic order, a distortion strains the crystal by up to 1.8%, which is averaged out in the structure that is given."]}}